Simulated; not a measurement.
{"formula": "PdAgAu6", "space_group": "P4/mmm", "property": "optical response and colour of a metal", "method": {"name": "r²SCAN", "program": "dft", "known_error": "In our tests on 21 metals, its reflectance near 633 nm missed the measured one by 4 percentage points in the median, but by 19 to 28 in copper, TiN and AuAl₂, and in an earlier test by 38 in VN."}, "notes": ["The spectrum is that of independent particles, without local fields or spin–orbit coupling. The free electrons' damping isn't calculated, but taken as 0.1 eV. The transitions between bands are smeared by 0.1 eV, and their lifetimes, which would smooth peaks and dips, are left out.", "A reflectance is a flat surface's at normal incidence, and the colour is that of its mirror reflection in daylight. They and ε are means over polarisations. The film is free-standing and has that mean ε, and the sunlight is AM1.5G. The sphere is far smaller than the wavelength, and a value for a range is a mean over photon energy.", "r²SCAN puts the filled d bands of Au too high, so any transitions from them begin too low, in a true metal by some tenths of an eV.", "The lowest plasmon is taken as the first energy at which ε₁ rises through zero with an ε₂ under 2, or under 5 if that zero is sharp."], "values": {"unscreened_plasma_energy_of_free_electrons_eV": 7.08, "least_unscreened_plasma_energy_over_polarisations_eV": 6.93, "polarisation_of_plasmon_and_onset": "none, as they are those of the mean ε", "lowest_plasmon_eV": null, "interband_onset_eV": null, "reflectance_percent": {"450 nm": 51, "550 nm": 58, "633 nm": 65, "650 nm": 68}, "permittivity_at_633_nm": {"ε1": -8.6, "ε2": 9.5}, "interband_ε2": {"0.5 eV": 57, "0.75 eV": 20, "1 eV": 10, "1.25 eV": 7.8, "1.5 eV": 9.3, "2 eV": 9.0, "3 eV": 7.8, "5 eV": 4.9}, "plasmonic_quality_−ε1/ε2_at_633_nm": 0.9, "colour_CIELAB": {"L*": 81, "a*": 3, "b*": 7, "C*": 7}, "sunlight_absorbed_by_an_opaque_piece_percent": 27, "daylight_through_a_10_nm_film_percent": 38, "width_of_hyperbolic_range_eV": 0.0, "absorption_of_a_small_sphere_in_water_um2_per_um3": {"400 to 700 nm": 27, "700 to 1350 nm": 3.6}, "mean_interband_ε2_from_800_to_2500_nm": 16}, "structure": {"cell": {"a": 5.768, "c": 4.119}, "sites": [["Pd", "1a", 0, 0, 0], ["Ag", "1c", 0.5, 0.5, 0], ["Au", "2f", 0, 0.5, 0], ["Au", "4k", 0.248, 0.248, 0.5]], "relaxed_in": "r²SCAN", "starting_structure": "a calculated one from the Alexandria database"}, "ground_state": {"method": "r²SCAN", "program": "dft", "energy_above_hull_meV_per_atom": 0, "magnetic_order": "none"}, "notes_on_the_results": {"notes": ["The free electrons' plasma energy is 7.08 eV (7.2 across c and 6.9 along c). The mean ε₁ first rises through zero at 5.77 eV, but with an ε₂ of 4.2 that is too damped to count as a plasmon. With such a loss a zero counts only if its width is under a fifth of its energy, and this one's width is more than that energy. The mean ε has no plasmon up to 24 eV.", "The mean ε₂ of the transitions between bands is already over 1 at 0.3 eV, the lowest energy that is looked at, so no onset is given.", "At 633 nm, depending on the polarisation, it reflects 63% across c and 69% along c, a contrast of 6 points.", "The absorption of a small sphere of it in water has no strong, clear peak between 0.5 and 5 eV, but rises to 79 μm² per μm³ by 5 eV. The sphere's plasmon needs ε₁ near −3.5 and a small ε₂.", "From 5.48 eV to 5.84 eV, ε₁ is negative for one polarisation and positive for another. But to count as hyperbolic it has to be larger in size than ε₂ in both, and no such range is 0.05 eV wide. Within that stretch it comes nearest at 5.56 eV, where ε is −0.08 + 4.5i across c and 0.08 + 4.4i along c."]}, "run_times": {"this_property": ["r²SCAN single point with independent-particle optics (8 atoms, 432 k-points, 124 bands, k·p interpolation between the k-points): 79 s on 4 vCPUs (AMD EPYC)."]}}